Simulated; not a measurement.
{"formula": "MnMoO4", "space_group": "Cmcm", "property": "Bader charges", "method": {"name": "r²SCAN+U (U = 1.7 eV on Mn and 2.7 eV on Mo), with Bader's analysis of the density", "program": "our DFT code", "known_error": "In our tests on over 100 crystals, our DFT code's and VASP's mean charges of an element differed by 0.01 e in the median, and by about 0.3 e at most, in perchlorates, where our DFT code's match a calculation with all the electrons."}, "notes": ["Sites are numbered by element in the order of the structure's list, and are given only where an element's atoms differ by 0.05 e or more.", "A Bader charge is not an oxidation state: in a salt it's usually smaller, and in an alloy it also counts how the atoms share the space.", "Our own script averages the atoms' charges, and gives any maximum of the density on a bond between two like atoms of a non-metal or metalloid to those atoms.", "The remaining notes are on the crystal's structure and ground state.", "In our tests on oxides of divalent Mn or Ni, the gap in r²SCAN with a U was mostly too narrow, by up to 1.8 eV.", "r²SCAN+U can choose the wrong magnetic order, or give one to a crystal that really has none."], "structure": {"cell": {"a": 5.853, "b": 8.766, "c": 6.599}, "sites": [["Mn", "4a", 0, 0, 0], ["Mo", "4c", 0, 0.3559, 0.25], ["O", "8f", 0, 0.2392, 0.0362], ["O", "8g", 0.2466, 0.9733, 0.25]], "relaxed_in": "r²SCAN+U (U = 1.7 eV on Mn and 2.7 eV on Mo)", "starting_structure": "a calculated one from the Open Quantum Materials Database"}, "values": {"mean_charges_e": {"Mn": 1.63, "Mo": 2.75, "O": -1.1}, "charges_of_unlike_sites_e": {"O1": -1.03, "O2": -1.16}, "mean_basin_volumes_Å3": {"Mn": 9.8, "Mo": 11.2, "O": 15.9}}, "ground_state": {"method": "r²SCAN+U", "program": "our DFT code", "energy_above_hull_meV_per_atom": 20, "magnetic_order": "antiferromagnetic"}, "notes_on_the_results": {"notes": ["The remaining notes are on the crystal's structure and ground state.", "The crystal lies 20 meV per atom above another structure of this formula, one from the Materials Project in space group P2/c."]}, "run_times": {"this_property": ["Our DFT code, r²SCAN+U single point with Bader charges (24 atoms, 120 k-points, spin-polarised): 39 s on 16 vCPUs (AMD EPYC)."]}}